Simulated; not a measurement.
{"formula": "Fe2Rh2Pt5", "space_group": "Fmmm", "property": "Bader charges", "method": {"name": "r²SCAN, with Bader's analysis of the density", "program": "our DFT code", "known_error": "In our tests on over 100 crystals, our DFT code's and VASP's mean charges of an element differed by 0.01 e in the median, and by about 0.3 e at most, in perchlorates, where our DFT code's match a calculation with all the electrons."}, "notes": ["A Bader charge is not an oxidation state: in a salt it's usually smaller, and in an alloy it also counts how the atoms share the space.", "Our own script averages the atoms' charges, and gives any maximum of the density on a bond between two like atoms of a non-metal or metalloid to those atoms.", "Electrons between the atoms, as in an electride, count as an atom's unless the density has a maximum there.", "The values leave out spin–orbit coupling.", "The remaining notes are on the crystal's structure and ground state.", "r²SCAN puts the magnetic metals Cr, Fe and Co too low in energy beside many of their compounds, so one that has been made can seem unstable, most of all where that element is among its competing phases.", "r²SCAN can give a metal moments that are too large, or that the real one lacks, and can choose the wrong order."], "structure": {"cell": {"a": 3.904, "b": 11.352, "c": 11.727}, "sites": [["Fe", "8i", 0, 0, 0.341], ["Rh", "8h", 0, 0.3337, 0], ["Pt", "4a", 0, 0, 0], ["Pt", "16m", 0, 0.159, 0.1687]], "relaxed_in": "r²SCAN", "starting_structure": "a calculated one from the Alexandria database"}, "values": {"mean_charges_e": {"Fe": 0.95, "Rh": 0.03, "Pt": -0.39}, "mean_basin_volumes_Å3": {"Fe": 9.6, "Rh": 14.2, "Pt": 16.5}}, "ground_state": {"method": "r²SCAN", "program": "our DFT code", "energy_above_hull_meV_per_atom": 27, "magnetic_order": "ferromagnetic"}, "run_times": {"this_property": ["Our DFT code, r²SCAN single point with Bader charges (9 atoms, 1,296 k-points, spin-polarised): 49 s on 16 vCPUs (AMD EPYC)."]}}